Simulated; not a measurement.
{"formula": "SrFe2P2", "space_group": "I4/mmm", "property": "plasma frequency and Fermi velocity", "method": {"name": "r²SCAN", "program": "The DFT code and BoltzTraP2 26.3.1", "known_error": "In our tests on 28 metals, its plasma frequencies missed the measured ones by 13% in the median and were mostly too high, most of all in the magnets Fe and FeSn, at 1.7 and 2.6 times the measured."}, "notes": ["BoltzTraP2 interpolated the bands from 522 irreducible k-points. The sums over the Fermi surface are at 300 K, without spin–orbit coupling, averaged over magnetic domains. The plasma frequency is Drude's, unscreened. All electrons are taken to have one mean free path λ, which isn't calculated. Correlations that make electrons heavier are left out.", "These are the figures of the magnetic order that is given, and can change much with that order.", "The remaining notes are on the crystal's structure and ground state.", "In square sheets of Fe in tetrahedra, r²SCAN gives moments that are too large, and often a gap. Real crystals with such sheets are mostly metals, with smaller moments or, as in FeSe and LiFeAs, no magnetic order.", "r²SCAN can give a metal moments that are too large, or that the real one lacks, and can choose the wrong order."], "caution": "Some of these results are doubtful; see the notes after them.", "structure": {"cell": {"a": 3.846, "c": 11.981}, "sites": [["Sr", "2a", 0, 0, 0], ["Fe", "4d", 0, 0.5, 0.25], ["P", "4e", 0, 0, 0.3536]], "relaxed_in": "r²SCAN", "starting_structure": "a calculated one from the Materials Project"}, "values": {"plasma_frequency_eV": 1.2, "rms_fermi_velocity_1e5_m_per_s": 2.57, "resistivity_times_mean_free_path_1e-16_ohm_m2": 101, "lowest_plasma_frequency_eV": 1.09, "highest_plasma_frequency_eV": 1.39, "resistivity_times_mean_free_path_along_best_axis_1e-16_ohm_m2": 99.0, "resistivity_times_mean_free_path_along_worst_axis_1e-16_ohm_m2": 102}, "ground_state": {"method": "r²SCAN", "program": "dft", "energy_above_hull_meV_per_atom": 0, "magnetic_order": "antiferromagnetic"}, "notes_on_the_results": {"notes": ["The plasma frequency is 1.09 eV in the ab plane and 1.39 along c, with a root mean square of 1.20.", "The resistivity times λ is 102 × 10⁻¹⁶ Ω m² in the ab plane and 99.0 along c, with a harmonic mean of 101.", "In this method it has few carriers, whose number rests on a slight overlap of the bands, so these figures are only rough.", "The remaining notes are on the crystal's structure and ground state.", "In its magnetic order, a distortion strains the crystal by up to 1.6%, which is averaged out in the structure that is given."]}, "run_times": {"this_property": ["r²SCAN single point with band energies, 5 runs (10 atoms, 800 k-points, spin-polarised): from 23 s (bands at 195 k-points) to 83 s (bands at 522 k-points) on 16 vCPUs, summing to 4.4 min.", "BoltzTraP2, band interpolation and Boltzmann transport, 3 runs (10 atoms, 8 bands): from 4 s (80 irreducible k-points) to 7 s (522 irreducible k-points) on 4 vCPUs (Intel Xeon), summing to 16 s.", "Together these used 72 vCPU-minutes."]}}